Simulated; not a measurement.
{"formula": "C8H5Br2NO4", "space_group": "P2_1/c", "property": "orbital make-up of the electronic states", "method": {"name": "r²SCAN+rVV10, with Löwdin's projections of the states", "program": "our DFT code", "known_error": "In our tests on 61 crystals, our DFT code and VASP agreed within 0.05 eV on a centre and 1 point on a share nine times in ten, but another choice of orbitals often changes a share by 10 to 60% of itself, and typically moves a centre by 0.1 eV, or by 0.3 for an early metal's d and 0.7 for a metal's p."}, "notes": ["Our DFT code projects the states on free atoms' orbitals, made orthogonal by Löwdin's method, and our own script averages over energy, so counts and shares are approximate.", "A shell's centre is the mean energy of the middle 80% of its filled states, over all its element's atoms, and its marks are the means around their 10% and 90% points. Its count includes its share of the bonds, so a formally empty shell has one too.", "Energies are from the valence-band top, and states are counted down to −12 eV. A shell may have gaps between its marks, so its centre is a mean and needn't be a level. Weight in a distant band can pull a mark far out, and the centre too.", "The shares of the highest filled and the lowest empty state are means over any states that are degenerate with them. Those within 0.3 eV can differ, since a flatter band nearby can outweigh that state.", "The rest of the states lies in shells that aren't named, such as most elements' outer s, or in no orbital, as between the atoms.", "These states are calculated without spin–orbit coupling, which would split Br 4p.", "The remaining notes are on the crystal's structure and ground state.", "In a crystal of molecules, the gap in r²SCAN+rVV10 was typically 35 to 45% narrower than by G₀W₀ in our tests."], "caution": "Some of these results are doubtful; see the notes after them.", "structure": {"cell": {"a": 4.29, "b": 17.729, "c": 12.808, "beta": 101.23}, "sites": [["C", "4e", 0.0104, 0.0854, 0.1818], ["C", "4e", 0.0132, 0.0571, 0.8112], ["C", "4e", 0.1179, 0.0177, 0.2313], ["C", "4e", 0.1348, 0.1555, 0.2211], ["C", "4e", 0.1879, 0.2458, 0.603], ["C", "4e", 0.3806, 0.1562, 0.3111], ["C", "4e", 0.3656, 0.0227, 0.3197], ["C", "4e", 0.5014, 0.09, 0.36], ["H", "4e", 0.0826, 0.1905, 0.5846], ["H", "4e", 0.1622, 0.5982, 0.6718], ["H", "4e", 0.1614, 0.2198, 0.0313], ["H", "4e", 0.309, 0.5904, 0.0705], ["H", "4e", 0.438, 0.2404, 0.6399], ["O", "4e", -0.0106, 0.7198, 0.3239], ["O", "4e", 0.2639, 0.0443, 0.5618], ["O", "4e", 0.2957, 0.0699, 0.8305], ["O", "4e", 0.31, 0.6024, 0.8592], ["N", "4e", 0.4798, 0.5461, 0.8761], ["Br", "4e", 0.2933, 0.5867, 0.4467], ["Br", "4e", 0.5389, 0.2493, 0.3682]], "relaxed_in": "r²SCAN+rVV10", "starting_structure": "a measured one from the Crystallography Open Database"}, "values": {"filled_shells": {"C 2p": {"electrons_per_atom": 2.6, "centre_eV": -5.23, "lower_mark_eV": -9.6, "upper_mark_eV": -1.1}, "H 1s": {"electrons_per_atom": 0.7, "centre_eV": -5.53, "lower_mark_eV": -10.8, "upper_mark_eV": -1.3}, "O 2p": {"electrons_per_atom": 4.4, "centre_eV": -3.66, "lower_mark_eV": -8.2, "upper_mark_eV": -0.7}, "N 2p": {"electrons_per_atom": 1.9, "centre_eV": -7.93, "lower_mark_eV": -8.8, "upper_mark_eV": -6.4}, "Br 4p": {"electrons_per_atom": 5.0, "centre_eV": -2.09, "lower_mark_eV": -5.4, "upper_mark_eV": -0.5}}, "shares_within_0.3_eV_of_the_valence_band_top_percent": {"C 2p": 35, "O 2p": 32, "Br 4p": 26, "H 1s": 4, "the rest": 2}, "shares_within_0.3_eV_of_the_conduction_band_bottom_percent": {"O 2p": 42, "C 2p": 30, "N 2p": 24, "the rest": 3}, "shares_of_the_highest_filled_state_percent": {"C 2p": 48, "Br 4p": 33, "O 2p": 15, "H 1s": 2, "the rest": 2}, "shares_of_the_lowest_empty_state_percent": {"O 2p": 44, "N 2p": 26, "C 2p": 26, "H 1s": 1, "the rest": 3}}, "ground_state": {"method": "r²SCAN+rVV10", "program": "our DFT code", "energy_above_hull_meV_per_atom": 495, "magnetic_order": "none"}, "notes_on_the_results": {"notes": ["What a shell has below the lowest energy that is counted, as in the 2s bands of N, O and F, is left out, so its count can be short. That limit may run through a band here, so the marks and centres of H 1s may depend on it.", "The remaining notes are on the crystal's structure and ground state.", "Its volume ends 7% smaller than in the measured structure from which it began. The calculation leaves out thermal and zero-point expansion."]}, "run_times": {"this_property": ["Our DFT code, r²SCAN+rVV10 single point with density of states (80 atoms, 54 k-points, 260-point k-mesh for the density of states): 8.2 min on 16 vCPUs (Intel Xeon)."]}}